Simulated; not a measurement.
{"formula": "Ta4ZnC3", "space_group": "P6_3/mmc", "property": "plasma frequency and Fermi velocity", "method": {"name": "r²SCAN", "program": "The DFT code and BoltzTraP2 26.3.1", "known_error": "In our tests on 28 metals, its plasma frequencies missed the measured ones by 13% in the median and were mostly too high, most of all in the magnets Fe and FeSn, at 1.7 and 2.6 times the measured."}, "notes": ["BoltzTraP2 interpolated the bands from 1550 irreducible k-points. The sums over the Fermi surface are at 300 K, without spin–orbit coupling. The plasma frequency is Drude's, unscreened. All electrons are taken to have one mean free path λ, which isn't calculated. Correlations that make electrons heavier are left out."], "caution": "Some of these results are doubtful; see the notes after them.", "values": {"plasma_frequency_eV": 1.39, "rms_fermi_velocity_1e5_m_per_s": 4.01, "resistivity_times_mean_free_path_1e-16_ohm_m2": 111, "lowest_plasma_frequency_eV": 1.1, "highest_plasma_frequency_eV": 1.51, "resistivity_times_mean_free_path_along_best_axis_1e-16_ohm_m2": 95.4, "resistivity_times_mean_free_path_along_worst_axis_1e-16_ohm_m2": 166}, "structure": {"cell": {"a": 3.125, "c": 23.949}, "sites": [["Ta", "4e", 0, 0, 0.1591], ["Ta", "4f", "1/3", "2/3", 0.0559], ["Zn", "2c", "1/3", "2/3", 0.25], ["C", "2a", 0, 0, 0], ["C", "4f", "1/3", "2/3", 0.6096]], "relaxed_in": "r²SCAN", "starting_structure": "a calculated one from the Open Quantum Materials Database"}, "ground_state": {"method": "r²SCAN", "program": "dft", "energy_above_hull_meV_per_atom": 21, "magnetic_order": "none"}, "notes_on_the_results": {"notes": ["The plasma frequency is 1.51 eV in the ab plane and 1.10 along c, with a root mean square of 1.39. On their own k-mesh, these sums have 0.058 states per eV and atom at the Fermi level.", "The resistivity times λ is 95.4 × 10⁻¹⁶ Ω m² in the ab plane and 166 along c, with a harmonic mean of 111.", "In this method it has few carriers, whose number rests on a slight overlap of the bands, so these figures are only rough."]}, "run_times": {"this_property": ["r²SCAN single point with band energies, 9 runs (16 atoms, 338 k-points): from 8 s (bands at 54 k-points) to 47 s (bands at 1,550 k-points) on 16 vCPUs (AMD EPYC), summing to 3.5 min.", "BoltzTraP2, band interpolation and Boltzmann transport, 5 runs (16 atoms, 8 bands): from 3 s (54 irreducible k-points) to 22 s (1,550 irreducible k-points) on 4 vCPUs (AMD EPYC), summing to 43 s.", "Together these used 59 vCPU-minutes."]}}